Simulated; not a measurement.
{"formula": "Sc3Mg3PtSi2", "space_group": "P-62m", "property": "optical response and colour of a metal", "method": {"name": "r²SCAN", "program": "dft", "known_error": "In our tests on 21 metals, its reflectance near 633 nm missed the measured one by 4 percentage points in the median, but by 19 to 28 in copper, TiN and AuAl₂, and in an earlier test by 38 in VN."}, "notes": ["The spectrum is that of independent particles, without local fields or spin–orbit coupling. The free electrons' damping isn't calculated, but taken as 0.1 eV. The transitions between bands are smeared by 0.1 eV, and their lifetimes, which would smooth peaks and dips, are left out.", "A reflectance is a flat surface's at normal incidence, and the colour is that of its mirror reflection in daylight. They and ε are means over polarisations. The film is free-standing and has that mean ε, and the sunlight is AM1.5G. The sphere is far smaller than the wavelength, and a value for a range is a mean over photon energy. The dip is the lowest clear local minimum from 390 to 750 nm, and its place is only rough.", "The lowest plasmon is taken as the first energy at which ε₁ rises through zero with an ε₂ under 2, or under 5 if that zero is sharp. The strongest peak of energy loss can lie far higher. Over 8 eV ε₁ often grazes zero, so the plasmon can be many eV wide, and another zero could have counted. Its energy hasn't been tested against measurement."], "values": {"unscreened_plasma_energy_of_free_electrons_eV": 2.51, "least_unscreened_plasma_energy_over_polarisations_eV": 1.76, "polarisation_of_plasmon_and_onset": "along c", "lowest_plasmon_eV": 14.95, "interband_onset_eV": null, "reflectance_percent": {"450 nm": 54, "550 nm": 49, "633 nm": 48, "650 nm": 51}, "permittivity_at_633_nm": {"ε1": 1.4, "ε2": 15}, "dip_in_reflectance": {"wavelength_nm": 600, "reflectance_percent": 44}, "interband_ε2": {"0.5 eV": 29, "0.75 eV": 32, "1 eV": 32, "1.25 eV": 21, "1.5 eV": 26, "2 eV": 15, "3 eV": 11, "5 eV": 9.8}, "colour_CIELAB": {"L*": 75, "a*": -3, "b*": -4, "C*": 5}, "sunlight_absorbed_by_an_opaque_piece_percent": 47, "daylight_through_a_10_nm_film_percent": 25, "width_of_hyperbolic_range_eV": 0.01, "absorption_of_a_small_sphere_in_water_um2_per_um3": {"400 to 700 nm": 16, "700 to 1350 nm": 4.9}, "mean_interband_ε2_from_800_to_2500_nm": 28}, "structure": {"cell": {"a": 6.962, "c": 4.05}, "sites": [["Sc", "3f", 0.4157, 0, 0], ["Mg", "3g", 0.7534, 0, 0.5], ["Pt", "1a", 0, 0, 0], ["Si", "2d", "1/3", "2/3", 0.5]], "relaxed_in": "r²SCAN", "starting_structure": "a guess, made by putting other elements into another crystal's structure, and relaxing or resizing it with learned potentials"}, "ground_state": {"method": "r²SCAN", "program": "dft", "energy_above_hull_meV_per_atom": 0, "magnetic_order": "none"}, "notes_on_the_results": {"notes": ["The free electrons' plasma energy is 2.51 eV (1.8 across c and 3.6 along c). The plasmon is given for light polarised along c, where the crystal conducts best. That polarisation's ε₁ first rises through zero at 0.70 eV, but with an ε₂ of 31 that is too damped to count as a plasmon. The lowest zero that is sharp, or has little loss, is the plasmon at 14.95 eV.", "Up to 8 eV, the mean ε₂ of the transitions between bands has local peaks of 36 at 0.9 eV, 30 at 1.6 eV, 21 at 2.4 eV and 11 at 4.1 eV. For light polarised along c, the ε₂ of the transitions between bands is already over 1 at 0.3 eV, the lowest energy that is looked at, so no onset is given. A clear window, in which it stays under 1 just above the plasmon, is looked for only where the plasmon lies under 5 eV.", "At 633 nm, depending on the polarisation, it reflects 49% across c and 45% along c, a contrast of 4 points.", "Between 0.5 and 5 eV, a small sphere of it in water absorbs with its most prominent peak at 2.00 eV, where its cross-section for each volume is 12 μm² per μm³ and ε is 2.0 + 13i for the polarisation that absorbs most. By 5 eV that cross-section has risen further, to 53. The sphere's plasmon needs ε₁ near −3.5 and a small ε₂.", "From 0.3 eV, the lowest energy that is looked at, to 0.70 eV, ε₁ is negative for one polarisation and positive for another, and that is the widest of several such stretches. But to count as hyperbolic it has to be larger in size than ε₂ in both, and no such range is 0.05 eV wide. Within that stretch it comes nearest at 0.37 eV, where ε is 27 + 26i across c and −43 + 40i along c."]}, "run_times": {"this_property": ["r²SCAN single point with independent-particle optics (9 atoms, 539 k-points, 115 bands, k·p interpolation between the k-points): 83 s on 4 vCPUs (AMD EPYC)."]}}